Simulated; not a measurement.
{"formula": "Zr2CoSn2", "space_group": "C2/m", "property": "altermagnetism and spin splitting", "method": {"name": "r²SCAN", "program": "dft", "known_error": "Its classing of a given order agreed with a second analysis for all 137 antiferromagnets in our tests, so it is as sure as the calculated order and structure."}, "notes": ["The values leave out spin–orbit coupling.", "The remaining notes are on the crystal's structure and ground state.", "r²SCAN puts the magnetic metals Cr, Fe and Co too low in energy beside many of their compounds, so one that has been made can seem unstable, most of all where that element is among its competing phases.", "r²SCAN can give a metal moments that are too large, or that the real one lacks, and can choose the wrong order."], "caution": "The crystal's structure or ground state is in some doubt; see the notes after the results.", "structure": {"cell": {"a": 10.417, "b": 4.132, "c": 10.452, "beta": 116.37}, "sites": [["Zr", "4i", 0.0148, 0, 0.1733], ["Zr", "4i", 0.1825, 0, 0.6273], ["Co", "4i", 0.2846, 0, 0.1863], ["Sn", "4i", 0.3397, 0, 0.9507], ["Sn", "4i", 0.4567, 0, 0.6145]], "relaxed_in": "r²SCAN", "starting_structure": "a calculated one from the Alexandria database"}, "values": {"is_altermagnet": false, "largest_spin_moment_within_a_sphere_μB": 1.24}, "ground_state": {"method": "r²SCAN", "program": "dft", "energy_above_hull_meV_per_atom": 75, "magnetic_order": "antiferromagnetic"}, "notes_on_the_results": {"notes": ["In the calculated order, spins are parallel out to 4.13 Å, and opposed in all of the Co–Co pairs at 4.18 Å and in none at 5.46 Å. The real crystal's pattern can be another.", "It isn't an altermagnet, since a translation takes one spin's atoms to the other's, which makes the two spins' bands the same at every k-point. None of the orders that were searched is one.", "The remaining notes are on the crystal's structure and ground state.", "A non-collinear magnetic order, of which none was calculated, is likely to be lower."]}}